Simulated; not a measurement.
{"formula": "Ti3GeC2", "space_group": "P6_3/mmc", "property": "the elastic constants, and the bulk, shear and Young's moduli", "method": {"name": "small strains, starting from the crystal as relaxed in r²SCAN+rVV10", "program": "our DFT code", "run_in": "r²SCAN+rVV10", "as_run": ["Our DFT code strained the relaxed crystal, in r²SCAN+rVV10."], "in_general": "The cell is strained slightly along each independent direction, its atoms are relaxed, and the elastic constants are read from the stresses, in the ground state's own method and magnetic order. The moduli are Hill's means for a dense polycrystal at 0 K. They say how a perfect crystal gives at first, and nothing of when it yields or breaks. Our DFT code, VASP or ABINIT gives the forces and stresses, and our own scripts fit the constants to them. Outside our DFT code they also relax the atoms, and they correct VASP's stress for its cutoff."}, "notes": ["Our DFT code strained the relaxed crystal, in r²SCAN+rVV10."], "structure": {"cell": {"a": 3.084, "c": 17.762}, "sites": [["Ti", "2a", 0, 0, 0], ["Ti", "4f", "1/3", "2/3", 0.133], ["Ge", "2b", 0, 0, 0.25], ["C", "4f", "1/3", "2/3", 0.572]], "relaxed_in": "r²SCAN+rVV10", "starting_structure": "a calculated one from the Materials Project"}, "values": {"bulk_modulus_in_GPa": 192, "shear_modulus_in_GPa": 140, "Young's_modulus_in_GPa": 339}, "notes_on_the_results": {"notes": ["Elastic constants in GPa (atoms relaxed under strains of about 2%, x along a and y in the plane of a and b): C₁₁ = 383, C₁₂ = 99.0, C₁₃ = 101, C₃₃ = 358, C₄₄ = 143.", "A polycrystal, by Hill's mean: bulk modulus 192 GPa, shear modulus 140 GPa, Young's modulus 339 GPa, Poisson's ratio 0.21."]}, "run_times": {"this_calculation": ["Our DFT code, r²SCAN+rVV10 relaxation in a fixed cell for the elastic constants, 4 runs (12 atoms, 1,936 k-points): from 32 s (4 steps) to 3.3 min (5 steps) on 16 vCPUs, summing to 6.9 min."]}}